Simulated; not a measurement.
{"formula": "SrYb(CN2)Cl2", "space_group": "Cm", "property": "refractive index and optical absorption", "method": {"name": "r²SCAN with spin–orbit coupling, by independent particles, with the shift that would give HSE06's gap without the coupling, and without excitons, local fields or phonons", "program": "dft", "known_error": "We have no test on compounds of ytterbium, and in our tests on 54 other crystals with direct gaps over 1.2 eV, it missed the refractive index measured below the gap by 3% on average."}, "notes": ["Each transition is smeared by 0.1 eV, which limits how well an onset is placed.", "HSE06 puts ytterbium's filled 4f levels too high, so a gap that starts from them is too narrow, and far too narrow with the coupling.", "The remaining notes are on the crystal's structure and ground state.", "r²SCAN binds trivalent Yb too weakly, by about 0.6 eV for each Yb atom beyond its usual error, and divalent YbCl₂ by 0.4, in our tests against measurement.", "r²SCAN puts ytterbium's filled 4f states too high, so the real gap may be much wider than r²SCAN's.", "With spin–orbit coupling a gap in r²SCAN is usually too narrow, so it needn't be nearer the real one than the gap without."], "caution": "Some of these results are doubtful; see the notes after them.", "values": {"refractive_index_at_long_wavelengths": 1.88, "electronic_permittivity": 3.53, "refractive_index_at_589_nm": 1.97, "refractive_index_at_589_nm_by_polarisation": {"at 25° from c": 1.88, "along b": 1.91, "at 17° from a": 2.13}, "birefringence_at_long_wavelengths": 0.228, "birefringence_at_589_nm": 0.251, "abbe_number": null, "onset_of_direct_absorption_at_1_per_μm_eV": 2.73, "onset_above_band_gap_eV": 0.21, "onset_of_direct_absorption_at_10_per_μm_eV": 2.9, "direct_absorption_at_589_nm_per_μm": 0, "efficiency_of_an_ideal_solar_cell_0.5_μm_thick_by_direct_absorption_percent": 8.3}, "structure": {"cell": {"a": 9.501, "b": 4.101, "c": 7.108, "beta": 98.28}, "sites": [["Sr", "2a", 0, 0, 0], ["Yb", "2a", 0.3675, 0, 0.5423], ["C", "2a", 0.6816, 0, 0.7556], ["N", "2a", 0.5645, 0, 0.8098], ["N", "2a", 0.7986, 0, 0.7005], ["Cl", "2a", 0.0551, 0, 0.4266], ["Cl", "2a", 0.3114, 0, 0.1336]], "relaxed_in": "r²SCAN", "starting_structure": "a calculated one from the Open Quantum Materials Database"}, "ground_state": {"method": "r²SCAN", "program": "dft", "energy_above_hull_meV_per_atom": 24, "magnetic_order": "none"}, "notes_on_the_results": {"notes": ["The shift to HSE06's gap, of 2.04 eV, is probably set by d or f levels. It would then be false for the other transitions, and this spectrum far from the real one.", "Every transition is moved up by 2.04 eV, which without the coupling would make the least direct gap 3.03 eV, as in HSE06. The coupling narrows r²SCAN's least direct gap by 0.47 eV, to 0.53 eV, which the shift makes 2.56 eV. It narrows r²SCAN's band gap by 0.46 eV, and the same change turns the 2.97 eV in HSE06 into 2.52 eV.", "The polarisations' onsets lie close together: their spread, from where one reaches 1 per μm to where all do, is 0.04 eV.", "Up to 10 eV, the mean ε₂, smoothed by 0.1 eV, has peaks of 2.2 at 3.1 eV, 0.97 at 4.4 eV and 2.9 at 8.1 eV.", "The mean index rises by 0.1426 from 656 to 486 nm, for an Abbe number of 6.8, which doesn't count, since the crystal absorbs at or near those wavelengths.", "Sunlight (AM1.5G) offers 6.0 mA/cm² above the band gap of 2.52 eV, of which a film 500 nm thick on a mirror, with no reflection at its front, absorbs 4.1. With only the radiative loss of a perfect absorber with that gap, a film's efficiency would be 8.3%. That is as uncertain as the absorption near the edge.", "Without the coupling, by the same functional and shift, absorption would reach 1 per μm at 3.22 eV, which is 0.25 eV above its band gap of 2.97 eV; the index at 589 nm would be 1.90; the Abbe number would be 15.6; a film's efficiency would be 2.7%.", "Local fields, which are strong in a molecule or a molecular ion, would lower the index most along its bonds, and can halve the birefringence. The shift exceeds the unshifted direct gap with the coupling, so the strength of the absorption near the edge is uncertain. r²SCAN misplaces the f levels of Yb, so the transitions from or to them are unreliable.", "HSE06's own gap with the coupling is 2.36 eV, where this spectrum takes 2.52."]}, "run_times": {"this_property": ["r²SCAN single point (7 atoms, 72 k-points): 6 s on 4 vCPUs (AMD EPYC).", "HSE06 single point with band energies (7 atoms, 108 k-points, bands at 6 k-points): 53 s on 16 vCPUs (AMD EPYC).", "r²SCAN+SOC single point with band energies (7 atoms, 108 k-points, with a search for the band edges over many further k-points): 8 s on 16 vCPUs (AMD EPYC).", "r²SCAN+SOC single point with independent-particle optics (7 atoms, 192 k-points, 5,184-point k-mesh for the optics, 76 empty bands): 20 min on 32 vCPUs (Intel Xeon).", "r²SCAN single point with independent-particle optics (7 atoms, 192 k-points, 5,184-point k-mesh for the optics, 69 bands): 85 s on 16 vCPUs (Intel Xeon).", "r²SCAN single point with independent-particle optics (7 atoms, 240 k-points, 69 bands, k·p interpolation between the k-points): 1.7 min on 4 vCPUs (Intel Xeon).", "Together these used 11 vCPU-hours."]}}